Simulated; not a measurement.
{"step": "CH3NH2* → CH3NH* + H*", "face": "Ru(10-11)", "about": "Part of a network of reactions for the thermal atomic layer deposition of Ru on itself. The slab was cut from the crystal at rev-vdW-DF2's lattice (a = 2.711, c = 4.276 Å), and is 6.5 Å thick, with its lowest 50% of atoms held. In rev-vdW-DF2 its surface energy is 10% above that of the lowest face that was tried, (0001). In rev-vdW-DF2's tests of this slab with Cl, CO and an adatom, a finer k-mesh than the energies' moved an energy of adsorption by up to 0.02 eV (1.0%), a wider cell (where the site was the same) by 0.008 eV (0.4%), and more held layers by 0.09 eV (4.8%), where the percentages are of those energies' mean size.", "method": "Plane-wave PAW DFT in our DFT code. rev-vdW-DF2 made the structures and vibrations, from starts that learned potentials proposed, and r²SCAN+rVV10, optB88-vdW and RPBE are single points on those structures. optB88-vdW is close kin to rev-vdW-DF2, so their agreement shows little, and RPBE has no dispersion, so it binds large fragments too weakly. A star marks what is adsorbed. Each fragment is alone in its cell on a clean face, where a film that grows is crowded and rough. Energies are electronic, with no zero-point energy unless they say so. The slab is Ru56, with its lowest 28 atoms held, in a cell of 0.93 nm² by 22.5 Å, with a dipole correction. Its k-mesh is 2×2 shifted for structures and 3×3 for energies, which are extrapolated from a Gaussian smearing of 0.2 eV. Each energy had a search for lower electronic states. rev-vdW-DF2's also tested for a magnet, and the other methods have spin only where it found one. Wavenumbers are with the slab held still, so by the reduced mass the stretch of a bond to one of its atoms is too low, by up to about half where that atom is much the lighter. Reactants and products are each at their lowest found, and apart, from runs that aren't among those timed here. Free molecules and solids were relaxed in rev-vdW-DF2 too, in cells and meshes of their own, and each method has one cutoff for them and the slab. Atoms count as bonded within 1.22 times the sum of their covalent radii plus 0.1 Å, and hollows of different stacking aren't told apart.", "search": "The learned potential PET-MAD began 18 scans and 40 guesses with the bonds half made, and refined the lowest, which it also tried at 24 other places. Another learned potential climbed from 32 copies of the lowest tops. DFT tried 3 of the lowest paths, and a lower one may exist. Moves between sites and conformers are taken to be faster than the step. One calculator jumped between all these structures, which is the likely cause of any warning on its trajectory's energy.", "known_errors": ["Against 15 barriers of small molecules on Ru, Rh, Ir and NiAl, derived from measurements (three are those of functionals that match molecular beams, one of them RPBE), the mean absolute error was 0.41 eV (46% of the mean size) in rev-vdW-DF2, 0.50 (55%) in r²SCAN+rVV10, 0.35 (39%) in optB88-vdW and 0.16 (18%) in RPBE. On average rev-vdW-DF2 put the 7 from the gas 0.56 eV (77%) too low, the 5 splittings on the surface 0.29 eV (31%) too low and the 3 recombinations 0.28 eV (22%) too high. In rev-vdW-DF2, 29 differences between them of over 0.2 eV (0.87 on average) were 58% off, and 86% had the right sign. So rev-vdW-DF2 missed our pass mark (0.2 eV and 25%, with differences under 50% off and 85% right in sign). RPBE met it. Trends between faces are barely tested. No measured case had a halogen, a precursor or a large ligand, or was on Mo or a silicide.", "A random 162 steps were searched again on PET-MAD alone, about three times as hard and from another seed. In rev-vdW-DF2 its top was over 0.1 eV lower (about 14% of a typical barrier) in 24, and that much higher in 11. Only 10 of the lower ones were converged saddles that lead to the products, and those were at most 0.5 eV lower.", "As a test of the program alone, VASP made r²SCAN+rVV10 single points on the same structures for 1099 steps of smaller fragments without spin. Its barriers differed from our DFT code's by a mean 0.004 eV (0.6% of their mean size), and by at most 0.03."], "outcome": "The top is a saddle that was converged on DFT's forces, with a negative curvature along its mode. DFT relaxations from its two sides gave the structures before and after it. Those could stop at 0.05 eV/Å, so either may be a shelf and no true minimum.", "top_above_the_reactants_eV": {"rev-vdW-DF2": 0.87, "r²SCAN+rVV10": 0.87, "optB88-vdW": 0.93, "RPBE": 1.07, "range": "0.20 eV, 21% of their mean size (0.06 eV without RPBE)"}, "top_above_the_free_molecule_eV": {"rev-vdW-DF2": -0.56, "r²SCAN+rVV10": -0.69, "optB88-vdW": -0.51, "RPBE": 0.33, "range": "1.02 eV, 195% of their mean size (0.18 eV without RPBE)", "signs": "differ, but only by RPBE's"}, "reaction_energy_eV": {"rev-vdW-DF2": -0.46, "r²SCAN+rVV10": -0.55, "optB88-vdW": -0.4, "RPBE": -0.25, "range": "0.30 eV, 72% of their mean size (0.15 eV without RPBE)", "signs": "agree"}, "rates": {"about": "By transition-state theory, at kT/h over the highest in free energy of the top and the two sides, with no tunnelling, diffusion or count of equivalent paths. Where two fragments meet, a constant is per site, and is to be multiplied by both coverages. The adsorbate's atoms vibrate harmonically on a rigid slab, with imaginary modes and those under 50 cm⁻¹ raised to that, which understates the entropy of what is loosely bound.", "°C": [200, 300, 400], "forward": {"rev-vdW-DF2_zero_point_change_to_the_top_eV": -0.19, "rev-vdW-DF2_prefactor_over_the_top_at_300_°C_per_s": "1.8e+12", "log10_rate_constant_per_s": {"rev-vdW-DF2": [5.0, 6.3, 7.2], "r²SCAN+rVV10": [4.9, 6.3, 7.2], "optB88-vdW": [4.3, 5.7, 6.7], "RPBE": [2.9, 4.5, 5.7], "range": [2.1, 1.8, 1.5], "range_without_RPBE": [0.7, 0.6, 0.5]}}, "backward": {"rev-vdW-DF2_zero_point_change_to_the_top_eV": -0.02, "rev-vdW-DF2_prefactor_over_the_top_at_300_°C_per_s": "1.8e+13", "log10_rate_constant_per_s": {"rev-vdW-DF2": [-0.8, 1.7, 3.5], "r²SCAN+rVV10": [-1.7, 1.0, 2.8], "optB88-vdW": [-0.8, 1.7, 3.4], "RPBE": [-0.6, 1.9, 3.6], "range": [1.1, 0.9, 0.8], "range_without_RPBE": [0.9, 0.7, 0.7]}}, "from_the_gas": {"about": "Of an ideal gas that is trapped at every collision, and then either leaves or takes this step, on 15 sites a nm².", "collisions_per_site_and_s_at_10_Pa": [14000.0, 13000.0, 12000.0], "log10_chance_per_collision": {"rev-vdW-DF2": [0.0, 0.0, 0.0], "r²SCAN+rVV10": [0.0, 0.0, 0.0], "optB88-vdW": [0.0, 0.0, -0.1], "RPBE": [-6.6, -6.1, -5.6], "range": [6.6, 6.1, 5.6], "range_without_RPBE": [0.0, 0.0, 0.1]}}}, "in_rev-vdW-DF2": {"apart": {"CH3NH2*": "N to 1 Ru", "CH3NH*": "N to 2 Ru", "H*": "H to 3 Ru"}, "along_the_path": {"before": {"eV_against_the_top_on_the_structures_mesh": -0.83, "parting_N5–H6_Å": 1.03, "bonded": "N to 1 Ru"}, "top": {"eV_against_the_top_on_the_structures_mesh": 0.0, "parting_N5–H6_Å": 1.41, "bonded": "N to 2 Ru; H to 1 Ru"}, "after": {"eV_against_the_top_on_the_structures_mesh": -1.25, "parting_N5–H6_Å": 2.72, "bonded": "N to 2 Ru; H to 3 Ru"}}, "at_the_top": {"bonds_to_the_slab_Å": {"N5–Ru(s)": [2.15, 2.25], "H6–Ru(s)": [1.7]}, "own_bonds_Å": {"C1–H2": 1.1, "C1–H3": 1.1, "C1–H4": 1.1, "C1–N5": 1.48, "N5–H7": 1.03}, "bader_charge_e": -0.1, "bader_charges_e": {"C1": 0.29, "H2": 0.03, "H3": 0.03, "H4": 0.02, "N5": -0.95, "H6": 0.1, "H7": 0.37}, "work_function_eV": {"clean": 5.2, "with_it": 4.37}, "d_band_centre_of_the_bonded_atoms_when_clean_eV": -1.38, "largest_move_of_a_slab_atom_Å": 0.11, "wavenumbers_cm-1": "1137i 90 111 188 234 267 418 483 969 975 1066 1090 1281 1380 1424 1425 1742 2911 2978 3015 3330", "structure_Å": "C1 0.00 0.00 2.74; H2 0.10 1.00 2.29; H3 -0.97 -0.07 3.25; H4 0.82 -0.15 3.47; N5 0.05 -1.02 1.67; H6 1.44 -1.10 1.45; H7 -0.01 -1.96 2.07; Ru(s) 1.26 -0.96 -0.24; Ru(s) -1.42 -0.95 0.11"}}, "notes": ["No barrier was sought between the gas and its adsorbed state."], "run_times": ["a search for a fragment's poses with the learned potential PET-MAD (63 atoms): 154 s on 16 vCPUs (AMD EPYC).", "a search for a step's saddles with the learned potential PET-MAD (63 atoms): 815 s on 16 vCPUs (Intel Xeon).", "rev-vdW-DF2 search for a saddle and its ends in our DFT code, with the learned potential PET-MAD choosing the steps (63 atoms): 689 s on 16 vCPUs (AMD EPYC).", "rev-vdW-DF2 relaxation of a slab in our DFT code (56 atoms): 27 s on 16 vCPUs (AMD EPYC).", "rev-vdW-DF2 single point on a slab in our DFT code, with a search for lower electronic states, 3 runs (56 to 63 atoms): 19 to 249 s each on 16 vCPUs (AMD EPYC).", "r²SCAN+rVV10 single point on a slab in our DFT code, with a search for lower electronic states, 2 runs (56 to 63 atoms): 134 to 342 s each on 16 vCPUs (AMD EPYC).", "optB88-vdW single point on a slab in our DFT code, with a search for lower electronic states, 2 runs (56 to 63 atoms): 45 to 68 s each on 16 vCPUs (AMD EPYC, Intel Xeon).", "RPBE single point on a slab in our DFT code, with a search for lower electronic states, 2 runs (56 to 63 atoms): 32 to 65 s each on 16 vCPUs (Intel Xeon).", "searches for saddles and their ends with a learned potential, and not DFT (63 atoms): 15 s on one shared H100.", "rev-vdW-DF2 force constants of an adsorbate by finite differences in our DFT code, 2 runs (63 atoms): 425 to 793 s each on 16 vCPUs (Intel Xeon)."]}